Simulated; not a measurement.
{"material": "amorphous SiO₂/largely crystalline HfO₂ with an oxide layer of 50% Ca and 50% La, at 3.6×10¹⁴ cations/cm²", "family": "thinner and thicker dipole layers between amorphous silica and largely crystalline hafnia", "design": {"dopant": "Ca", "codopant": "La", "share": 50, "cations": 4}, "added_cations_1e14_per_cm2": {"Ca": 1.81, "La": 1.81}, "method": "Learned potentials made this structure. NEP89 quenched the two films, and PET-MAD relaxed them, and then, with every mass set to 25 u, melted the middle of the stack at 5000 K, held it at 3200 K for 4.5 ps, cooled it to 1400 K in 9 ps and then to 100 K, and relaxed it. r²SCAN at 500 eV (PAW, Γ point, dipole correction) then relaxed it for up to 12 steps, towards 0.12 eV/Å. Atoms tagged 0 stayed where the potentials put them, and those tagged 2 moved as one body. The undoped stacks' and crystalline oxides' values were calculated beforehand in the DFT code, with the same PAW files. A threshold shift is the vacuum step of a blank, which is the same stack with a layer of HfO₂, less this stack's. The blank's layer has as many cations as this one. What HSE06 adds to the blank is taken from a blank with eight. No cell was tested for whether bonds still join the silica to the hafnia.", "check_against_measurements": "At this dose the method failed its check. With La, Al and Y, mean shifts from the blank were 0.165 V off, where predicting no shift gives 0.166, though the three came out in the measured order. From the stack with no layer, which wasn't the check's zero, they were 0.05 V off. The measured values were interpolated or scaled from other doses, and the other elements and quantities are unchecked at this one. No measured shift was compared for Ca. Measured with La alone, in other stacks: −55 mV for each 10¹⁴/cm² (Suarez-Segovia et al., IEEE Electron Device Letters), and −0.35 V from a cap of unknown dose (Sato et al., VLSI Symposium 2008).", "limits": "There is no silicon channel, gate metal or fixed charge, and the layer was put at the interface by hand. The potentials have no explicit long-range electrostatics. PET-MAD's energies favour large dipoles more than r²SCAN's do, so it probably exaggerates differences between layers. The slab's free faces can set its gap. The melt's height is fixed by an assumed volume for each oxide, which the added thickness mostly repeats.", "note": "This is one small glass. Its step scatters from glass to glass by 0.6 to 1.2 V, depending on the layer, so only the mean of many is a prediction. A state's shares are as the DFT code divides it among the atoms, and another division would give other shares.", "zero_of_the_shifts": "The blank only adds HfO₂ to HfO₂, which should shift nothing, yet its vacuum step lies 0.21 ± 0.05 V from that of the stack with no layer, for an unknown cause. So the zero of these shifts is unsure by about that much, and those from the blank were mostly more negative than the measured ones.", "threshold_shift_of_all_cells_V": {"mean": -0.35, "standard_error": 0.078, "cells": 127, "mean_from_the_stack_with_no_layer": -0.136}, "r2SCAN": {"vacuum_step_hafnia_less_silica_eV": -1.77, "slab_gap_eV": 2.809, "highest_filled_state_shares": {"Si": 0.07, "O": 0.93, "Hf": 0.0, "La": 0.0, "Ca": 0.0}, "lowest_empty_state_shares": {"Si": 0.0, "O": 0.39, "Hf": 0.61, "La": 0.0, "Ca": 0.0}, "threshold_shift_V": 0.589, "largest_force_left_eV_per_angstrom": 0.03, "dopants": {"Ca": {"effective_coordination_number": 5.38, "oxygen_bond_angstrom": 2.372, "share_of_its_oxygens_on_Si": 0.3, "share_of_its_oxygens_on_Hf": 0.9}, "La": {"effective_coordination_number": 5.14, "oxygen_bond_angstrom": 2.447, "share_of_its_oxygens_on_Si": 0.33, "share_of_its_oxygens_on_Hf": 0.78}}, "Si_O_Si_bridges": 45, "oxygens_on_one_Si": 6, "O_O_bonds": 0}, "structure_from_the_learned_potentials": {"cell_angstrom": [10.5, 10.5, 27.0], "elements": "Si O O O O O O O O O Si Si O Si O O O O O Si O O Si Si Si O O Si O O O O O Si Si Si Si O O O Si O Si O O Si O Si O O O O O O O Si Si O O Si O Si Si O O Si O O O O O Si Hf Hf O Hf Hf O O O Hf O Hf O O O O O O O O O O O Hf Hf O O O O O O O O O O O Hf O O O Hf O Hf Hf O Hf O O Hf O Hf Hf O O Hf O O Hf O O Hf Hf O Hf O O O Hf O Hf O O Hf O La O O O Ca O La Ca", "tags": "010010000000111110100001100110100011110101010110101010110010011000011110111212122212222222211122112221121221121212111212122211122111212111121221111111111", "positions_angstrom": [[1.001, 0.464, 6.015], [0.711, 9.132, 9.733], [0.733, 9.462, 5.389], [10.414, 1.648, 5.674], [2.733, 7.792, 10.632], [9.079, 9.995, 8.352], [3.467, 5.588, 7.228], [7.79, 6.24, 5.027], [2.524, 7.428, 5.402], [0.857, 7.606, 7.34], [3.625, 1.691, 6.479], [9.263, 5.832, 5.61], [8.091, 0.568, 11.91], [3.727, 9.04, 11.053], [5.792, 1.756, 12.501], [6.378, 4.027, 11.392], [7.233, 6.565, 11.395], [1.061, 4.887, 7.577], [3.292, 0.914, 14.63], [0.24, 6.236, 7.97], [2.949, 3.075, 6.966], [9.174, 3.035, 7.707], [0.988, 7.881, 5.738], [7.628, 5.012, 11.032], [2.457, 3.322, 10.691], [4.939, 6.402, 5.079], [7.831, 2.153, 5.649], [9.04, 1.549, 10.991], [0.41, 6.541, 9.57], [4.55, 7.909, 7.159], [5.131, 1.94, 9.956], [6.599, 3.22, 7.707], [0.977, 0.293, 7.621], [2.572, 4.368, 7.84], [6.976, 0.838, 13.099], [0.072, 10.36, 8.918], [10.358, 3.952, 12.303], [7.35, 8.939, 10.211], [10.41, 6.859, 5.017], [5.142, 8.25, 11.787], [3.802, 6.824, 6.194], [8.063, 2.377, 9.981], [9.294, 2.764, 6.083], [7.905, 4.831, 9.43], [5.089, 1.95, 5.811], [6.356, 7.747, 10.725], [2.87, 4.27, 9.405], [7.906, 3.385, 8.684], [9.818, 2.416, 12.136], [3.947, 0.714, 7.712], [3.017, 10.067, 12.02], [9.305, 6.053, 7.234], [10.154, 0.879, 10.094], [6.349, 5.993, 7.189], [1.256, 4.278, 11.48], [5.269, 2.797, 11.352], [7.565, 9.588, 8.683], [6.233, 4.165, 5.252], [0.542, 7.561, 12.017], [6.339, 5.727, 5.582], [6.504, 0.295, 8.457], [4.963, 0.619, 8.995], [1.063, 7.756, 10.489], [2.498, 0.951, 5.567], [7.126, 8.416, 7.664], [6.422, 2.822, 6.12], [9.533, 4.225, 5.358], [9.032, 4.816, 11.839], [5.593, 7.125, 9.456], [2.059, 1.874, 10.353], [4.458, 9.81, 9.828], [5.906, 7.376, 7.894], [1.787, 3.368, 17.779], [9.015, 8.42, 17.741], [8.305, 1.371, 17.047], [8.858, 7.157, 21.554], [5.283, 2.995, 17.814], [1.854, 8.411, 19.97], [5.729, 6.547, 17.221], [1.857, 0.436, 20.164], [3.607, 9.823, 20.453], [5.356, 8.411, 19.972], [8.979, 3.052, 17.772], [0.11, 6.007, 21.977], [3.606, 3.2, 21.925], [8.857, 5.684, 20.168], [0.107, 8.447, 21.926], [5.355, 3.161, 19.968], [7.103, 3.199, 21.924], [7.106, 8.45, 21.929], [3.608, 0.76, 21.978], [0.409, 7.251, 17.594], [3.282, 2.006, 17.55], [2.13, 9.622, 16.107], [3.607, 4.572, 20.453], [0.107, 9.822, 20.456], [5.215, 9.22, 15.988], [1.933, 4.89, 16.344], [0.107, 3.199, 21.922], [7.106, 0.76, 21.983], [1.857, 3.162, 19.968], [0.203, 10.238, 13.871], [0.06, 4.472, 18.331], [3.608, 6.009, 21.98], [9.014, 4.15, 16.098], [8.856, 8.411, 19.972], [5.359, 0.436, 20.164], [3.722, 0.402, 16.458], [7.731, 1.449, 14.423], [5.356, 5.686, 20.165], [7.091, 9.296, 18.152], [7.106, 9.822, 20.458], [3.342, 7.29, 17.616], [1.858, 7.156, 21.552], [7.174, 0.169, 16.001], [5.617, 1.198, 16.88], [5.244, 8.291, 17.871], [8.856, 0.435, 20.169], [0.197, 6.833, 14.753], [5.357, 1.907, 21.552], [3.668, 9.727, 18.313], [8.857, 1.908, 21.553], [5.356, 7.157, 21.554], [7.105, 6.01, 21.978], [6.992, 7.245, 14.245], [5.253, 8.088, 14.163], [5.2, 4.067, 16.2], [0.107, 0.76, 21.978], [1.858, 1.909, 21.551], [8.624, 6.666, 16.889], [0.072, 9.659, 18.358], [1.803, 8.638, 17.813], [7.105, 4.573, 20.453], [6.479, 9.942, 13.798], [0.108, 4.573, 20.452], [0.383, 2.286, 16.97], [7.106, 3.879, 18.246], [3.095, 8.222, 13.846], [10.364, 5.702, 16.389], [1.86, 5.687, 20.161], [2.165, 9.991, 13.849], [3.603, 8.45, 21.923], [8.856, 3.161, 19.97], [3.942, 5.636, 16.593], [3.824, 3.478, 11.677], [1.987, 6.159, 13.447], [4.349, 6.301, 14.748], [3.704, 4.394, 18.342], [8.665, 9.297, 15.938], [7.064, 5.438, 15.782], [0.272, 4.155, 13.834], [9.246, 8.374, 13.75], [10.01, 2.006, 14.785]]}, "structure_after_r2SCAN": {"cell_angstrom": [10.5, 10.5, 27.0], "elements": "Si O O O O O O O O O Si Si O Si O O O O O Si O O Si Si Si O O Si O O O O O Si Si Si Si O O O Si O Si O O Si O Si O O O O O O O Si Si O O Si O Si Si O O Si O O O O O Si Hf Hf O Hf Hf O O O Hf O Hf O O O O O O O O O O O Hf Hf O O O O O O O O O O O Hf O O O Hf O Hf Hf O Hf O O Hf O Hf Hf O O Hf O O Hf O O Hf Hf O Hf O O O Hf O Hf O O Hf O La O O O Ca O La Ca", "tags": "010010000000111110100001100110100011110101010110101010110010011000011110111212122212222222211122112221121221121212111212122211122111212111121221111111111", "positions_angstrom": [[1.001, 0.464, 6.015], [0.733, 9.144, 9.675], [0.733, 9.462, 5.389], [10.414, 1.648, 5.674], [2.754, 7.728, 10.482], [9.079, 9.995, 8.352], [3.467, 5.588, 7.228], [7.79, 6.24, 5.027], [2.524, 7.428, 5.402], [0.857, 7.606, 7.34], [3.625, 1.691, 6.479], [9.263, 5.832, 5.61], [8.072, 0.532, 11.81], [3.725, 8.985, 10.925], [5.785, 1.742, 12.467], [6.351, 4.032, 11.377], [7.259, 6.562, 11.351], [1.061, 4.887, 7.577], [3.154, 0.879, 14.398], [0.24, 6.236, 7.97], [2.949, 3.075, 6.966], [9.174, 3.035, 7.707], [0.988, 7.881, 5.738], [7.612, 4.999, 11.009], [2.448, 3.29, 10.644], [4.939, 6.402, 5.079], [7.831, 2.153, 5.649], [9.03, 1.541, 10.96], [0.381, 6.536, 9.559], [4.55, 7.909, 7.159], [5.123, 1.929, 9.939], [6.599, 3.22, 7.707], [0.977, 0.293, 7.621], [2.572, 4.368, 7.84], [6.952, 0.76, 12.995], [0.073, 10.377, 8.904], [10.334, 3.943, 12.285], [7.358, 8.917, 10.2], [10.41, 6.859, 5.017], [5.118, 8.204, 11.687], [3.802, 6.824, 6.194], [8.055, 2.387, 9.975], [9.294, 2.764, 6.083], [7.907, 4.834, 9.417], [5.089, 1.95, 5.811], [6.365, 7.722, 10.677], [2.871, 4.293, 9.407], [7.906, 3.385, 8.684], [9.785, 2.41, 12.127], [3.947, 0.714, 7.712], [2.97, 10.038, 11.817], [9.305, 6.053, 7.234], [10.166, 0.89, 10.084], [6.349, 5.993, 7.189], [1.228, 4.227, 11.45], [5.247, 2.785, 11.334], [7.565, 9.588, 8.683], [6.233, 4.165, 5.252], [0.585, 7.614, 11.917], [6.339, 5.727, 5.582], [6.504, 0.295, 8.457], [4.966, 0.613, 8.978], [1.087, 7.764, 10.395], [2.498, 0.951, 5.567], [7.126, 8.416, 7.664], [6.422, 2.822, 6.12], [9.533, 4.225, 5.358], [9.007, 4.809, 11.838], [5.595, 7.074, 9.438], [2.057, 1.864, 10.25], [4.512, 9.748, 9.741], [5.906, 7.376, 7.894], [1.779, 3.227, 17.433], [9.04, 8.166, 17.394], [8.292, 1.166, 16.916], [8.843, 6.992, 21.197], [5.273, 2.856, 17.469], [1.84, 8.246, 19.613], [5.718, 6.396, 16.85], [1.843, 0.272, 19.807], [3.592, 9.658, 20.096], [5.342, 8.246, 19.615], [8.956, 2.911, 17.455], [0.095, 5.842, 21.62], [3.592, 3.035, 21.568], [8.842, 5.52, 19.811], [0.092, 8.282, 21.569], [5.341, 2.996, 19.611], [7.088, 3.034, 21.567], [7.092, 8.284, 21.572], [3.594, 0.595, 21.621], [0.416, 7.046, 17.17], [3.272, 1.858, 17.275], [2.115, 9.465, 15.784], [3.592, 4.407, 20.096], [0.092, 9.657, 20.099], [5.173, 9.107, 15.725], [1.946, 4.743, 15.993], [0.093, 3.034, 21.566], [7.091, 0.595, 21.626], [1.843, 2.997, 19.611], [0.134, 10.182, 13.626], [0.045, 4.317, 17.973], [3.593, 5.844, 21.624], [8.943, 3.922, 15.748], [8.841, 8.246, 19.615], [5.344, 0.271, 19.807], [3.7, 0.273, 16.168], [7.726, 1.306, 14.318], [5.341, 5.521, 19.808], [7.078, 9.132, 17.794], [7.092, 9.657, 20.101], [3.339, 7.12, 17.279], [1.844, 6.992, 21.195], [7.184, -0.029, 15.862], [5.591, 1.07, 16.562], [5.206, 8.113, 17.54], [8.841, 0.27, 19.812], [0.201, 6.777, 14.449], [5.343, 1.742, 21.195], [3.635, 9.564, 17.979], [8.842, 1.742, 21.196], [5.342, 6.992, 21.197], [7.091, 5.845, 21.621], [6.943, 7.126, 14.017], [5.225, 7.997, 13.935], [5.182, 3.902, 15.843], [0.093, 0.595, 21.622], [1.843, 1.744, 21.194], [8.64, 6.438, 16.504], [0.062, 9.451, 18.011], [1.775, 8.442, 17.459], [7.091, 4.408, 20.096], [6.446, 9.831, 13.588], [0.093, 4.408, 20.096], [0.377, 2.131, 16.656], [7.085, 3.764, 17.912], [3.116, 8.179, 13.592], [10.354, 5.461, 15.922], [1.845, 5.522, 19.804], [2.088, 9.917, 13.621], [3.588, 8.285, 21.566], [8.841, 2.996, 19.612], [3.937, 5.47, 16.247], [3.796, 3.452, 11.654], [2.072, 6.107, 13.219], [4.27, 6.152, 14.396], [3.698, 4.252, 17.994], [8.695, 9.12, 15.659], [7.046, 5.255, 15.425], [0.248, 4.176, 13.811], [9.206, 8.265, 13.469], [9.992, 1.795, 14.557]]}, "run_times": ["melt and quench of 2 cells with the learned potential PET-MAD, 64 runs (153 atoms): 2,078 to 5,791 s each on 4 vCPUs (AMD EPYC, Intel Xeon).", "r²SCAN relaxation, 127 runs (153 atoms): 92 to 796 s each on 16 vCPUs (AMD EPYC, Intel Xeon).", "HSE06 single point, 4 runs (153 atoms): 467 to 1,190 s each on 16 vCPUs (AMD EPYC, Intel Xeon)."]}